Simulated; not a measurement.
{"material": "amorphous Ho₂Si₂O₇ on Si", "family": "amorphous insulators on silicon, germanium and other cubic channels", "design": {"channel": "Si", "host": "Si", "guest": "Ho", "share": 0.5, "nitrogen": 0}, "what": "one periodic stack of amorphous Ho₂Si₂O₇ and Si(001), with two interfaces", "formula": "Ho22O93Si110", "method": "A stack is periodic, with two abrupt interfaces on Si(001), and has no native oxide, interlayer, hydrogen or fixed charge. The insulator has just enough extra anions to take the electrons of the faces' cut bonds. The insulator was melted and quenched between the faces by the learned potential PET-MAD, with every mass set to 25 u, under restraints that keep the channel whole, its back bonds free of anions, the anions apart and the film unpolarised. Then r²SCAN relaxed it for up to about eight steps at one k-point, with the channel's inner planes held, and lined up the two sides by the potentials at their atoms. The insulator's edges are medians over 6 cells of the glass alone, which PET-MAD quenched and r²SCAN relaxed. They are from PBE0 with 1/ε∞ of exact exchange, in one snapshot of PET-MAD's zero-point and 300 K vibrations. The channel's edges are HSE06's at r²SCAN's lattice, with the valence edge raised as spin–orbit coupling raises r²SCAN's. The code is our DFT code, but for the channel's lattice and spin–orbit shift and the glass's ε∞, which are VASP's.", "check_against_measurements": {"summary": "This method failed its check, against internal photoemission from one group on 12 channels and photoemission from seven groups on silicon. Between channels, a change in the insulator's conduction edge over the channel's valence edge was 0.68 eV off (root mean square), where 0.5 was allowed and predicting no change gives 0.70. A change of insulator was 0.69 eV off for electrons, against 0.64, and 0.87 for holes, against 0.92. Without silica, both were about twice as far off as predicting no change. Against internal photoemission, the conduction edges of insulators other than silica lay 0.5 eV too low on silicon, on average, and 0.5 eV too high on germanium. Barriers for holes were 0.7 eV too high on average, and Al₂O₃'s and HfO₂'s on silicon 0.9 to 2.3 eV too high. Nine of the alloy channels weren't compared, SiGe among them. The channel's gap, which the barrier for electrons subtracts, is unchecked, as are the density, the permittivity and the bonds.", "properties": {}}, "known_limit": "Where our DFT code holds a lanthanide's 4f shell in the core, it uses pslibrary's PAW files with an added f projector. That projector was set by agreement with VASP, so a repeat in VASP isn't wholly independent.", "caveats": ["The potential feels no long-range field, and it sets where the ions near the interface end up, and so the interface's dipole. Melting eight pairs again in r²SCAN moved their mean barriers by up to 0.7 eV, and the standard errors leave that out.", "A stack has a gap if r²SCAN gives it over 0.3 eV at its one k-point. The others are averaged in, and the mean is unsound if they are the majority.", "The learned potential treated Ho as Y. DFT has Ho with its 4f shell in the core, so the edges leave out any 4f levels.", "By our own rule, a cell is partly crystallised if its cations' strongest Bragg peak is over half a perfect crystal's. Glassy ones have 0.15 to 0.4 of it, and some lie between.", "The hybrid's gaps of these glasses can miss those of real films by about 2 eV either way. Silica's is 9.9 eV against a measured 8.9 (Afanas'ev and Stesmans, 2000)."], "against_photoemission": "This very pair wasn't compared. In the check's Si₀.₆Hf₀.₄O₂ on Si, the insulator's conduction edge over the channel's valence edge is 0.28 eV above one group's measured value, and the barrier for holes is 1.22 eV above one group's measured value. In the check's SiO₂ on Si, the insulator's conduction edge over the channel's valence edge is 0.11 eV below the median of 3 series of measurements (whose values span 0.2 eV), and the barrier for holes is 1.13 eV above the median of 5 series of measurements (whose values span 0.5 eV). This design may miss by another amount.", "this_stack": {"electron_barrier_ev": 2.149, "hole_barrier_ev": 4.035, "r2scan_gap_at_one_k_point_ev": 1.274}, "mean_of_all_stacks": {"electron_barrier_ev": 2.072, "hole_barrier_ev": 4.111, "percent_with_a_gap": 100.0}, "partly_crystallised": false, "strongest_bragg_peak_of_the_cations": 0.255, "mean_atom_of_the_channel_faces": {"bonds_to_insulator_anions": 2.0, "bonds_to_insulator_cations": 0.0, "bonds_along_the_face": 0.0, "share_with_under_four_bonds": 0.0}, "largest_force_left_ev_angstrom": 0.238, "quench_ps": 13.8, "structure_from_learned_potential": {"lattice_angstrom": [[10.88, 0.0, 0.0], [0.0, 10.88, 0.0], [0.0, 0.0, 31.988]], "sites_fractional": [["Si", 0.0381, 0.0262, 0.4268], ["Si", 0.2533, 0.2367, 0.4254], ["Si", 0.0053, 0.5172, 0.4328], ["Si", 0.2168, 0.7233, 0.4287], ["Si", 0.5142, 0.0299, 0.4261], ["Si", 0.7264, 0.2279, 0.4218], ["Si", 0.5164, 0.531, 0.4227], ["Si", 0.7257, 0.7328, 0.4251], ["Si", 0.1219, 0.376, 0.3889], ["Si", 0.3819, 0.1305, 0.3793], ["Si", 0.1255, 0.8728, 0.3834], ["Si", 0.3676, 0.6317, 0.3834], ["Si", 0.6215, 0.3778, 0.3827], ["Si", 0.8803, 0.1224, 0.385], ["Si", 0.6182, 0.8777, 0.3847], ["Si", 0.8712, 0.6226, 0.385], ["Si", 0.0014, 0.2521, 0.3422], ["Si", 0.2518, 0.9986, 0.3404], ["Si", 0.9967, 0.7493, 0.3413], ["Si", 0.2473, 0.4977, 0.3423], ["Si", 0.5024, 0.2557, 0.3382], ["Si", 0.7518, 0.9969, 0.3418], ["Si", 0.4963, 0.7535, 0.3406], ["Si", 0.7514, 0.4986, 0.3406], ["Si", 0.125, 0.125, 0.2976], ["Si", 0.375, 0.375, 0.2976], ["Si", 0.125, 0.625, 0.2976], ["Si", 0.375, 0.875, 0.2976], ["Si", 0.625, 0.125, 0.2976], ["Si", 0.875, 0.375, 0.2976], ["Si", 0.625, 0.625, 0.2976], ["Si", 0.875, 0.875, 0.2976], ["Si", 0.0, 0.0, 0.2551], ["Si", 0.25, 0.25, 0.2551], ["Si", 0.0, 0.5, 0.2551], ["Si", 0.25, 0.75, 0.2551], ["Si", 0.5, 0.0, 0.2551], ["Si", 0.75, 0.25, 0.2551], ["Si", 0.5, 0.5, 0.2551], ["Si", 0.75, 0.75, 0.2551], ["Si", 0.125, 0.375, 0.2126], ["Si", 0.375, 0.125, 0.2126], ["Si", 0.125, 0.875, 0.2126], ["Si", 0.375, 0.625, 0.2126], ["Si", 0.625, 0.375, 0.2126], ["Si", 0.875, 0.125, 0.2126], ["Si", 0.625, 0.875, 0.2126], ["Si", 0.875, 0.625, 0.2126], ["Si", 0.0, 0.25, 0.1701], ["Si", 0.25, 0.0, 0.1701], ["Si", 0.0, 0.75, 0.1701], ["Si", 0.25, 0.5, 0.1701], ["Si", 0.5, 0.25, 0.1701], ["Si", 0.75, 0.0, 0.1701], ["Si", 0.5, 0.75, 0.1701], ["Si", 0.75, 0.5, 0.1701], ["Si", 0.125, 0.125, 0.1275], ["Si", 0.375, 0.375, 0.1275], ["Si", 0.125, 0.625, 0.1275], ["Si", 0.375, 0.875, 0.1275], ["Si", 0.625, 0.125, 0.1275], ["Si", 0.875, 0.375, 0.1275], ["Si", 0.625, 0.625, 0.1275], ["Si", 0.875, 0.875, 0.1275], ["Si", 0.9996, 0.9982, 0.083], ["Si", 0.2553, 0.2488, 0.0854], ["Si", 0.9981, 0.501, 0.0847], ["Si", 0.2523, 0.7521, 0.0841], ["Si", 0.5025, 0.9966, 0.0825], ["Si", 0.7549, 0.2476, 0.0844], ["Si", 0.4988, 0.4999, 0.0852], ["Si", 0.7518, 0.7525, 0.0827], ["Si", 0.1311, 0.3775, 0.045], ["Si", 0.3812, 0.1293, 0.0409], ["Si", 0.1285, 0.8754, 0.0398], ["Si", 0.3811, 0.6292, 0.0417], ["Si", 0.6265, 0.3746, 0.0445], ["Si", 0.8783, 0.1249, 0.0385], ["Si", 0.6286, 0.8733, 0.0365], ["Si", 0.8804, 0.6294, 0.0398], ["Si", 0.0371, 0.2315, 0.0024], ["Si", 0.2381, 0.0216, 0.9998], ["Si", 0.0268, 0.7325, 0.9953], ["Si", 0.2334, 0.5225, 0.003], ["Si", 0.526, 0.2387, 0.9986], ["Si", 0.7308, 0.0241, 0.9942], ["Si", 0.5281, 0.7193, 0.9946], ["Si", 0.7333, 0.5142, 0.003], ["O", 0.5172, 0.7164, 0.7688], ["O", 0.6461, 0.2186, 0.6585], ["O", 0.0518, 0.4544, 0.7728], ["O", 0.7682, 0.407, 0.5342], ["Ho", 0.0966, 0.2634, 0.7747], ["O", 0.4084, 0.0244, 0.6055], ["Si", 0.8682, 0.3497, 0.4995], ["O", 0.0114, 0.2967, 0.9573], ["O", 0.4562, 0.9164, 0.731], ["O", 0.1297, 0.6244, 0.9873], ["Ho", 0.4253, 0.5321, 0.7833], ["O", 0.9577, 0.1523, 0.7518], ["O", 0.8085, 0.9646, 0.7594], ["O", 0.5377, 0.3245, 0.5132], ["Ho", 0.753, 0.7949, 0.8324], ["Si", 0.7005, 0.8149, 0.603], ["Si", 0.3911, 0.2212, 0.7921], ["O", 0.4556, 0.392, 0.67], ["Si", 0.6921, 0.4518, 0.8341], ["O", 0.6532, 0.2129, 0.5741], ["O", 0.7685, 0.9896, 0.9456], ["O", 0.6265, 0.1298, 0.9889], ["Ho", 0.7767, 0.1187, 0.6207], ["O", 0.4206, 0.0981, 0.6823], ["O", 0.4447, 0.9308, 0.8943], ["Ho", 0.872, 0.8929, 0.5138], ["O", 0.2053, 0.0183, 0.5544], ["Ho", 0.2723, 0.5472, 0.9015], ["O", 0.6721, 0.1611, 0.8905], ["O", 0.9462, 0.4743, 0.4809], ["O", 0.3264, 0.4324, 0.5341], ["O", 0.0472, 0.6655, 0.6254], ["Ho", 0.0688, 0.0774, 0.6884], ["O", 0.1611, 0.1193, 0.4399], ["O", 0.256, 0.235, 0.8185], ["O", 0.7613, 0.7256, 0.7592], ["O", 0.6236, 0.6267, 0.4382], ["O", 0.3538, 0.1027, 0.7648], ["O", 0.5785, 0.926, 0.8036], ["O", 0.692, 0.4504, 0.8874], ["O", 0.0227, 0.9719, 0.4737], ["Ho", 0.4777, 0.568, 0.631], ["Si", 0.6328, 0.6819, 0.7375], ["O", 0.4907, 0.1961, 0.8275], ["O", 0.8635, 0.6139, 0.9087], ["Si", 0.9856, 0.2638, 0.9093], ["O", 0.933, 0.0338, 0.5792], ["O", 0.8315, 0.3928, 0.7002], ["O", 0.7293, 0.3186, 0.8172], ["O", 0.9847, 0.7545, 0.5446], ["Ho", 0.4761, 0.2214, 0.6248], ["O", 0.3254, 0.1393, 0.8948], ["Ho", 0.0308, 0.8681, 0.6014], ["O", 0.8517, 0.0661, 0.6878], ["O", 0.6098, 0.7551, 0.8755], ["O", 0.1071, 0.6456, 0.8906], ["O", 0.4298, 0.9994, 0.4657], ["Si", 0.6332, 0.3471, 0.553], ["Si", 0.2539, 0.2474, 0.8708], ["O", 0.9121, 0.1382, 0.9037], ["O", 0.9349, 0.2596, 0.6323], ["O", 0.1772, 0.2367, 0.7162], ["O", 0.0665, 0.6896, 0.7649], ["Si", 0.8249, 0.0968, 0.7373], ["Si", 0.9764, 0.7107, 0.9021], ["Ho", 0.2512, 0.3961, 0.6829], ["Ho", 0.8204, 0.8532, 0.7008], ["Ho", 0.1836, 0.7817, 0.8387], ["O", 0.2753, 0.2819, 0.599], ["O", 0.3661, 0.7065, 0.8777], ["O", 0.0592, 0.4343, 0.6726], ["Ho", 0.1904, 0.7607, 0.6823], ["O", 0.3228, 0.2776, 0.4696], ["O", 0.5431, 0.4707, 0.8308], ["O", 0.4403, 0.4851, 0.4636], ["O", 0.7924, 0.7956, 0.4639], ["O", 0.2918, 0.4717, 0.9608], ["Ho", 0.2482, 0.9728, 0.4888], ["O", 0.2909, 0.9732, 0.9552], ["O", 0.107, 0.4252, 0.5674], ["O", 0.9165, 0.3844, 0.8919], ["O", 0.2313, 0.8594, 0.618], ["O", 0.8752, 0.5001, 0.6257], ["O", 0.6218, 0.5331, 0.7353], ["Ho", 0.4894, 0.8777, 0.6578], ["Ho", 0.6241, 0.3308, 0.7114], ["Ho", 0.0651, 0.1987, 0.5764], ["O", 0.2597, 0.7885, 0.4709], ["O", 0.2476, 0.5493, 0.7311], ["O", 0.3331, 0.3695, 0.8777], ["Si", 0.4821, 0.7847, 0.8976], ["O", 0.2925, 0.516, 0.614], ["Si", 0.818, 0.4755, 0.9139], ["O", 0.9597, 0.2577, 0.5216], ["O", 0.7915, 0.2957, 0.4611], ["O", 0.6334, 0.6145, 0.9854], ["O", 0.8243, 0.7361, 0.6201], ["Si", 0.2634, 0.9991, 0.6019], ["O", 0.694, 0.9291, 0.6375], ["O", 0.1586, 0.0808, 0.6277], ["O", 0.5662, 0.4334, 0.587], ["O", 0.7897, 0.4423, 0.9619], ["O", 0.4915, 0.2991, 0.9548], ["O", 0.7809, 0.9828, 0.8589], ["O", 0.2299, 0.9595, 0.7089], ["Si", 0.9133, 0.6363, 0.645], ["O", 0.7048, 0.1768, 0.7484], ["Si", 0.4075, 0.3774, 0.4962], ["O", 0.8949, 0.6536, 0.6939], ["Si", 0.4669, 0.8603, 0.7799], ["O", 0.9874, 0.7788, 0.9481], ["Ho", 0.8735, 0.5479, 0.7539], ["O", 0.6282, 0.1245, 0.4385], ["O", 0.3776, 0.7153, 0.6689], ["O", 0.24, 0.5736, 0.8116], ["Si", 0.3581, 0.0302, 0.721], ["Si", 0.1508, 0.57, 0.7703], ["O", 0.3327, 0.8395, 0.7977], ["O", 0.4195, 0.3367, 0.7617], ["O", 0.2022, 0.9364, 0.8778], ["O", 0.1092, 0.2574, 0.8801], ["Ho", 0.9707, 0.5642, 0.5586], ["Ho", 0.6722, 0.1126, 0.8172], ["O", 0.1127, 0.6189, 0.4426], ["Si", 0.2535, 0.4178, 0.5786], ["O", 0.7782, 0.5617, 0.8169], ["Ho", 0.5327, 0.3022, 0.8911], ["O", 0.9482, 0.7879, 0.8602], ["O", 0.5734, 0.7409, 0.6096], ["O", 0.1328, 0.1234, 0.9884], ["O", 0.6315, 0.7565, 0.6943], ["O", 0.4775, 0.7531, 0.9483], ["Si", 0.9254, 0.3872, 0.66], ["O", 0.0126, 0.881, 0.6717], ["Si", 0.3114, 0.9903, 0.9052], ["Si", 0.7809, 0.0642, 0.9014], ["O", 0.7269, 0.8632, 0.5575]]}, "structure_after_r2scan": {"lattice_angstrom": [[10.88, 0.0, 0.0], [0.0, 10.88, 0.0], [0.0, 0.0, 31.988]], "sites_fractional": [["Si", 0.033, 0.0224, 0.4282], ["Si", 0.25, 0.2293, 0.4238], ["Si", 0.0054, 0.5165, 0.4328], ["Si", 0.2118, 0.7267, 0.4308], ["Si", 0.5089, 0.0271, 0.4263], ["Si", 0.721, 0.224, 0.4214], ["Si", 0.5113, 0.5269, 0.4242], ["Si", 0.7225, 0.7249, 0.4257], ["Si", 0.1205, 0.374, 0.3896], ["Si", 0.3789, 0.1253, 0.3783], ["Si", 0.1205, 0.8712, 0.3841], ["Si", 0.3642, 0.6319, 0.3855], ["Si", 0.6173, 0.3759, 0.3833], ["Si", 0.8775, 0.121, 0.3854], ["Si", 0.6167, 0.8743, 0.3864], ["Si", 0.8691, 0.6193, 0.3853], ["Si", 0.9999, 0.2506, 0.3423], ["Si", 0.248, 0.995, 0.34], ["Si", 0.9948, 0.747, 0.3412], ["Si", 0.2468, 0.4979, 0.3428], ["Si", 0.5003, 0.2533, 0.3382], ["Si", 0.7492, 0.9943, 0.3422], ["Si", 0.4947, 0.7516, 0.3414], ["Si", 0.7489, 0.496, 0.3406], ["Si", 0.125, 0.125, 0.2976], ["Si", 0.375, 0.375, 0.2976], ["Si", 0.125, 0.625, 0.2976], ["Si", 0.375, 0.875, 0.2976], ["Si", 0.625, 0.125, 0.2976], ["Si", 0.875, 0.375, 0.2976], ["Si", 0.625, 0.625, 0.2976], ["Si", 0.875, 0.875, 0.2976], ["Si", 0.0, 0.0, 0.2551], ["Si", 0.25, 0.25, 0.2551], ["Si", 0.0, 0.5, 0.2551], ["Si", 0.25, 0.75, 0.2551], ["Si", 0.5, 0.0, 0.2551], ["Si", 0.75, 0.25, 0.2551], ["Si", 0.5, 0.5, 0.2551], ["Si", 0.75, 0.75, 0.2551], ["Si", 0.125, 0.375, 0.2126], ["Si", 0.375, 0.125, 0.2126], ["Si", 0.125, 0.875, 0.2126], ["Si", 0.375, 0.625, 0.2126], ["Si", 0.625, 0.375, 0.2126], ["Si", 0.875, 0.125, 0.2126], ["Si", 0.625, 0.875, 0.2126], ["Si", 0.875, 0.625, 0.2126], ["Si", 0.0, 0.25, 0.1701], ["Si", 0.25, 0.0, 0.1701], ["Si", 0.0, 0.75, 0.1701], ["Si", 0.25, 0.5, 0.1701], ["Si", 0.5, 0.25, 0.1701], ["Si", 0.75, 0.0, 0.1701], ["Si", 0.5, 0.75, 0.1701], ["Si", 0.75, 0.5, 0.1701], ["Si", 0.125, 0.125, 0.1275], ["Si", 0.375, 0.375, 0.1275], ["Si", 0.125, 0.625, 0.1275], ["Si", 0.375, 0.875, 0.1275], ["Si", 0.625, 0.125, 0.1275], ["Si", 0.875, 0.375, 0.1275], ["Si", 0.625, 0.625, 0.1275], ["Si", 0.875, 0.875, 0.1275], ["Si", 0.9993, 0.9982, 0.0828], ["Si", 0.2536, 0.2492, 0.0854], ["Si", 0.9978, 0.5009, 0.0846], ["Si", 0.2507, 0.7531, 0.0843], ["Si", 0.5021, 0.9965, 0.0828], ["Si", 0.754, 0.2479, 0.0844], ["Si", 0.4985, 0.5009, 0.0855], ["Si", 0.752, 0.7515, 0.0825], ["Si", 0.1294, 0.3775, 0.0443], ["Si", 0.3789, 0.1278, 0.0414], ["Si", 0.1259, 0.8731, 0.0391], ["Si", 0.3803, 0.6315, 0.0425], ["Si", 0.6242, 0.3743, 0.0447], ["Si", 0.8772, 0.1253, 0.0381], ["Si", 0.6272, 0.8726, 0.0364], ["Si", 0.8794, 0.6272, 0.0391], ["Si", 0.0354, 0.2314, 0.0016], ["Si", 0.2363, 0.0206, 0.0005], ["Si", 0.0261, 0.7281, 0.9942], ["Si", 0.2356, 0.5233, 0.0042], ["Si", 0.522, 0.2377, 0.9999], ["Si", 0.7277, 0.0249, 0.9949], ["Si", 0.5259, 0.7196, 0.9948], ["Si", 0.7302, 0.5128, 0.003], ["O", 0.5033, 0.7196, 0.765], ["O", 0.6353, 0.2039, 0.6603], ["O", 0.034, 0.4686, 0.7726], ["O", 0.7633, 0.4054, 0.5344], ["Ho", 0.072, 0.2726, 0.7811], ["O", 0.4016, 0.03, 0.6154], ["Si", 0.8622, 0.345, 0.4992], ["O", 0.0135, 0.2924, 0.9551], ["O", 0.4519, 0.932, 0.7252], ["O", 0.1312, 0.6218, 0.9852], ["Ho", 0.4195, 0.5259, 0.7793], ["O", 0.9392, 0.1578, 0.7552], ["O", 0.8086, 0.9561, 0.76], ["O", 0.5365, 0.3143, 0.513], ["Ho", 0.7466, 0.7971, 0.8308], ["Si", 0.7039, 0.8051, 0.605], ["Si", 0.3878, 0.2196, 0.7931], ["O", 0.4582, 0.3961, 0.6697], ["Si", 0.6768, 0.4539, 0.8333], ["O", 0.6534, 0.2073, 0.5748], ["O", 0.7603, 0.9916, 0.9456], ["O", 0.6238, 0.1306, 0.9903], ["Ho", 0.7692, 0.1086, 0.6217], ["O", 0.3859, 0.1569, 0.6893], ["O", 0.4406, 0.9331, 0.8945], ["Ho", 0.8767, 0.8712, 0.514], ["O", 0.2112, 0.0438, 0.558], ["Ho", 0.2673, 0.552, 0.9048], ["O", 0.6652, 0.1661, 0.8904], ["O", 0.9421, 0.4698, 0.4814], ["O", 0.3158, 0.3968, 0.5334], ["O", 0.0547, 0.6675, 0.6376], ["Ho", 0.0576, 0.0796, 0.692], ["O", 0.1576, 0.1145, 0.4409], ["O", 0.2517, 0.2449, 0.8172], ["O", 0.7524, 0.7209, 0.7596], ["O", 0.6205, 0.6198, 0.4402], ["O", 0.3603, 0.0928, 0.7694], ["O", 0.5735, 0.9292, 0.7997], ["O", 0.6822, 0.4468, 0.8867], ["O", 0.0172, 0.9705, 0.476], ["Ho", 0.4662, 0.5644, 0.6303], ["Si", 0.6245, 0.6799, 0.7372], ["O", 0.482, 0.1987, 0.8308], ["O", 0.859, 0.6094, 0.9079], ["Si", 0.9787, 0.2609, 0.9076], ["O", 0.936, 0.0266, 0.584], ["O", 0.8205, 0.3831, 0.6992], ["O", 0.7199, 0.3257, 0.813], ["O", 0.9799, 0.7331, 0.5489], ["Ho", 0.4776, 0.2316, 0.6233], ["O", 0.3128, 0.14, 0.8939], ["Ho", 0.0219, 0.8544, 0.6047], ["O", 0.8428, 0.0634, 0.6895], ["O", 0.6043, 0.7576, 0.8743], ["O", 0.1028, 0.6443, 0.8884], ["O", 0.4247, 0.9986, 0.4665], ["Si", 0.6302, 0.3397, 0.5527], ["Si", 0.245, 0.25, 0.8697], ["O", 0.9046, 0.1355, 0.9026], ["O", 0.9171, 0.2508, 0.6306], ["O", 0.1674, 0.2166, 0.7294], ["O", 0.1044, 0.691, 0.7459], ["Si", 0.814, 0.0913, 0.7389], ["Si", 0.9708, 0.7075, 0.9003], ["Ho", 0.2588, 0.3417, 0.6866], ["Ho", 0.8153, 0.8478, 0.7018], ["Ho", 0.1961, 0.7787, 0.8379], ["O", 0.2802, 0.3057, 0.6102], ["O", 0.3603, 0.709, 0.8779], ["O", 0.0619, 0.3893, 0.6755], ["Ho", 0.1811, 0.7679, 0.6861], ["O", 0.3275, 0.264, 0.4669], ["O", 0.5276, 0.4699, 0.8311], ["O", 0.4361, 0.4792, 0.4656], ["O", 0.7913, 0.7788, 0.4662], ["O", 0.3022, 0.4767, 0.9626], ["Ho", 0.2462, 0.9806, 0.4913], ["O", 0.2888, 0.9748, 0.9554], ["O", 0.1032, 0.4195, 0.5705], ["O", 0.9066, 0.3803, 0.891], ["O", 0.2169, 0.8725, 0.619], ["O", 0.8889, 0.4938, 0.6275], ["O", 0.6165, 0.5294, 0.7372], ["Ho", 0.4854, 0.8639, 0.6569], ["Ho", 0.6089, 0.3193, 0.7122], ["Ho", 0.0543, 0.1931, 0.5785], ["O", 0.2487, 0.7967, 0.4732], ["O", 0.2541, 0.496, 0.7335], ["O", 0.319, 0.3727, 0.8804], ["Si", 0.4783, 0.787, 0.8975], ["O", 0.2998, 0.5462, 0.5995], ["Si", 0.809, 0.4727, 0.9129], ["O", 0.9524, 0.259, 0.5244], ["O", 0.7853, 0.2875, 0.4622], ["O", 0.6296, 0.6131, 0.9857], ["O", 0.8288, 0.7287, 0.6232], ["Si", 0.2552, 0.013, 0.6068], ["O", 0.694, 0.9191, 0.6391], ["O", 0.1569, 0.1006, 0.6332], ["O", 0.56, 0.4208, 0.5876], ["O", 0.7826, 0.44, 0.9612], ["O", 0.4849, 0.2937, 0.9556], ["O", 0.7667, 0.9844, 0.8586], ["O", 0.2252, 0.9692, 0.7089], ["Si", 0.9167, 0.6289, 0.6492], ["O", 0.6884, 0.1636, 0.7495], ["Si", 0.4052, 0.3634, 0.4952], ["O", 0.8791, 0.6416, 0.697], ["Si", 0.4607, 0.8689, 0.7749], ["O", 0.9843, 0.7731, 0.947], ["Ho", 0.843, 0.528, 0.7532], ["O", 0.622, 0.123, 0.4389], ["O", 0.3706, 0.7127, 0.6693], ["O", 0.2356, 0.5813, 0.8069], ["Si", 0.347, 0.0488, 0.721], ["Si", 0.1526, 0.5623, 0.764], ["O", 0.3284, 0.8493, 0.7945], ["O", 0.4306, 0.3267, 0.7612], ["O", 0.1992, 0.9309, 0.8781], ["O", 0.097, 0.2542, 0.8753], ["Ho", 0.9591, 0.5411, 0.5565], ["Ho", 0.6587, 0.1137, 0.818], ["O", 0.109, 0.6198, 0.4453], ["Si", 0.252, 0.4217, 0.579], ["O", 0.7621, 0.5652, 0.8172], ["Ho", 0.5223, 0.3042, 0.8923], ["O", 0.9363, 0.7855, 0.8592], ["O", 0.5763, 0.7309, 0.6106], ["O", 0.1319, 0.123, 0.9891], ["O", 0.626, 0.7535, 0.6942], ["O", 0.4749, 0.752, 0.948], ["Si", 0.9228, 0.3722, 0.6609], ["O", 0.0051, 0.8847, 0.6748], ["Si", 0.3059, 0.9908, 0.9052], ["Si", 0.7711, 0.0654, 0.9012], ["O", 0.7357, 0.8553, 0.5602]]}, "definitions": "The barrier for holes is the channel's valence edge less the insulator's, and that for electrons is the insulator's conduction edge less the channel's. By our own rule, the glass's valence edge passes over one filled level for every 20 anions, which in oxides usually puts it 0.2 to 0.7 eV under the highest, and with nitrogen can put it further. Its conduction edge passes over up to as many empty levels that are spread over fewer than ten atoms.", "run_times": ["r²SCAN and HSE06 on the channel's crystal in our DFT code (8 atoms): 26 s on 16 vCPUs (Intel Xeon).", "melt, quench and vibrations of the glass with PET-MAD, 6 runs (110 atoms): 1,459 to 1,512 s each on 4 vCPUs (AMD EPYC).", "r²SCAN relaxation of the glass in our DFT code, 6 runs (110 atoms): 157 to 407 s each on 16 vCPUs (AMD EPYC, Intel Xeon).", "levels of the glass in our DFT code, once with HSE06 and twice with dielectric-dependent PBE0, 6 runs (110 atoms): 217 to 561 s each on 16 vCPUs (AMD EPYC, Intel Xeon).", "melt and quench of the insulator on the channel with PET-MAD, 10 runs (225 atoms): 557 to 1,465 s each on 16 vCPUs (AMD EPYC, Intel Xeon).", "r²SCAN relaxation of the stack in our DFT code, 10 runs (225 atoms): 136 to 339 s each on 16 vCPUs (AMD EPYC, Intel Xeon)."]}